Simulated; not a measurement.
{"formula": "In2O3", "space_group": "C2/m", "property": "band gap", "method": {"name": "HSE06, without phonons or spin–orbit coupling, but for the values that name the coupling", "program": "dft", "known_error": "In our tests on 31 oxides and halides of Zn, Cd, Ga, In, Ge, Sn or Sb, HSE06's gap was nearly always narrower than the measured one, by 0.55 eV on average."}, "notes": ["Coordinates of k are in the reciprocal axes of the conventional cell."], "caution": "The crystal's structure or ground state is in some doubt; see the notes after the results.", "values": {"band_gap_eV": 2.52, "gap_type": "indirect", "valence_top_at": "zone-boundary point k = (1, 0, −0.5)", "conduction_bottom_at": "Γ", "least_direct_gap_eV": 2.59, "least_direct_gap_at": "Γ", "band_gap_with_spin_orbit_eV": 2.52}, "measured": ["Measured on In2O3 (Ia-3): band gap 2.7 eV (300 K, indirect).", "Measured on In2O3 (bixbyite, Ia-3): band gap 2.9 eV.", "Measured on In2O3 (bixbyite): band gap 2.9 eV (direct, dipole-forbidden).", "Measured on In2O3 (cubic, Ia-3): band gap 2.8 eV.", "Measured on In2O3 (cubic bixbyite, Ia-3): band gap 2.9 eV."], "structure": {"cell": {"a": 12.125, "b": 3.305, "c": 6.862, "beta": 106.33}, "sites": [["In", "4i", 0.1332, 0, 0.3245], ["In", "4i", 0.3512, 0, 0.173], ["O", "4i", 0.16, 0, 0.0326], ["O", "4i", 0.2069, 0, 0.6443], ["O", "4i", 0.473, 0, 0.7031]], "relaxed_in": "r²SCAN", "starting_structure": "a calculated one from the Alexandria database"}, "ground_state": {"method": "r²SCAN", "program": "dft", "energy_above_hull_meV_per_atom": 87, "band_gap_eV": 1.56, "magnetic_order": "none"}, "notes_on_the_results": {"notes": ["Spin–orbit coupling doesn't change the gap in r²SCAN on this structure, and so is taken not to change HSE06's.", "The remaining notes are on the crystal's structure and ground state.", "The crystal lies 87 meV per atom above another structure of this formula, a measured one (COD 2310009) in space group Ia-3."]}, "run_times": {"this_property": ["HSE06 single point with band energies (10 atoms, 80 k-points, bands at 6 k-points): 14 s on 16 vCPUs (AMD EPYC).", "r²SCAN+SOC single point with band energies (10 atoms, 80 k-points, with a search for the band edges over many further k-points): 9 s on 16 vCPUs (AMD EPYC).", "Together these used 6.1 vCPU-minutes.", "Of these, the runs added for a study of the band edges with spin–orbit coupling (methods run: r²SCAN+SOC) used 2.4 vCPU-minutes.", "A calculation may also rest on runs that weren't added for it."]}}